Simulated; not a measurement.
{"material": "amorphous As₁₉Se₆₇Te₁₄", "family": "selector and phase-change alloys", "design": {"base": "Se", "second": "Te", "second_percent": 14, "third": "As", "third_percent": 19, "fourth": null, "fourth_percent": 0}, "nominal_atomic_percent": {"As": 19.0, "Se": 67.0, "Te": 14.0}, "method": "One cell of this glass, which learned potentials quenched from the melt and DFT then relaxed. One cell's values scatter about the glass's. The melts were cooled under a load, which was chosen to bring six trial glasses near their measured densities. So fast a quench leaves more disorder than a real glass has, and the composition may really crystallise or unmix. VASP then calculated the cells in r²SCAN+rVV10 at one k-point, without spin. A cell counts as relaxed if no force is over 0.15 eV/Å. A learned potential proposes how the ions follow a strain or a field, and directions in which it slides are pinned. That can leave one cell's modulus a fifth too high. The moduli are Voigt's averages, an upper bound. Neighbours are counted within 0.4 Å of the sum of their covalent radii but not across four-membered rings, and their means are over the atoms. The mean bond length averages each kind of bond's median. The formation energy is from the elements' crystals and molecules, whose runs had their own cutoff and k-meshes, with no correction. The electrons' responses are plain r²SCAN's. The spectrum is of independent electrons on a finer mesh, with the empty bands raised by HSE06's shift. Tauc's line is fitted where α is 100,000 to 400,000 per cm. The index is at 1550 nm, from that spectrum alone. The index leaves out the defects' absorption, below the Tauc gap or under 0.25 eV in r²SCAN. A nearly gapless cell's index can be a fifth from the others'.", "check_against_measurements": {"summary": "Against measurements on chalcogenide films and glasses, this method's mean error, and its root-mean-square error in a change, were: density 3% low and 4% (32 cases, and 1 with no value); Young's modulus 14% low and 20% (32 cases); index 7% high and 11% (18 cases); dielectric constant κ 4% high and 24% (8 cases, and 2 with no value); Tauc gap 22% low and 29% (27 cases). Over amorphous materials of all sorts, they were 1% high and 2% for 50 bond lengths, and 1% high and 13% for 53 coordination numbers. Between like materials the Tauc gap did no better than predicting no change. There were too few cases to judge dielectric constant κ. No formation energy or thermal conductivity was compared.", "properties": {"density": {"bar": "met", "least_change_taken_as_resolved": "10%"}, "Young's modulus": {"bar": "missed, with an error in a change of 20%, against a bar of 13% and 44% for predicting no change", "least_change_taken_as_resolved": "22%"}, "refractive index": {"bar": "missed, with an error in a change of 11%, against a bar of 3.5% and 22% for predicting no change", "least_change_taken_as_resolved": "13%"}, "mean bond length": {"bar": "missed, with an error in a change of 2.7% among films, against a bar of 2% and 22% for predicting no change", "least_change_taken_as_resolved": "4%"}, "mean coordination number": {"bar": "missed, with an error in a change of 13% (15% among films), against a bar of 10% and 69% for predicting no change", "least_change_taken_as_resolved": "17%"}}, "failed": {"Tauc gap, between like materials": "an error in a change of 29%, against a bar of 9% and 24% for predicting no change"}}, "atoms_in_the_cell": {"As": 20, "Se": 69, "Te": 14}, "density_g_per_cm3": 4.581, "youngs_modulus_gpa": 14.317, "mean_coordination": 2.233, "mean_bond_length_angstrom": 2.454, "formation_energy_ev_per_atom": 0.031, "bulk_modulus_gpa": 11.811, "shear_modulus_gpa": 5.515, "failures": [], "structure_from_the_learned_potential": {"cubic_cell_side_angstrom": 14.71, "positions_angstrom": {"As": [[10.92, 9.208, 2.407], [2.583, 9.704, 6.71], [12.583, 1.308, 3.301], [2.219, 3.223, 12.288], [9.306, 3.804, 13.35], [12.405, 14.622, 7.222], [9.042, 0.137, 13.784], [0.017, 4.826, 9.124], [8.416, 5.177, 1.678], [1.483, 12.511, 0.479], [13.769, 2.879, 0.629], [12.109, 6.599, 6.974], [3.33, 0.617, 10.378], [0.969, 12.888, 12.038], [2.489, 6.554, 13.714], [4.428, 8.268, 2.639], [5.558, 10.794, 0.191], [11.139, 3.678, 10.404], [5.026, 4.931, 3.528], [12.33, 7.432, 14.207]], "Se": [[2.719, 9.606, 1.607], [5.854, 5.214, 12.128], [7.616, 12.154, 6.05], [13.225, 2.886, 9.464], [14.431, 0.209, 5.918], [0.861, 5.169, 12.5], [3.52, 9.012, 8.792], [14.519, 2.743, 2.926], [10.543, 13.29, 12.731], [3.521, 7.772, 11.868], [0.366, 4.527, 6.762], [11.934, 0.209, 11.793], [5.496, 8.354, 0.471], [10.728, 9.165, 0.036], [1.239, 14.154, 2.23], [12.197, 1.038, 0.931], [8.945, 13.889, 1.278], [2.155, 14.112, 8.689], [5.821, 0.509, 5.395], [5.363, 12.097, 6.652], [5.827, 8.64, 8.487], [9.943, 7.625, 10.48], [0.327, 1.689, 12.316], [7.759, 5.239, 10.277], [10.94, 3.044, 3.799], [7.991, 1.112, 4.848], [8.959, 1.049, 7.044], [4.184, 5.905, 10.639], [14.003, 8.366, 2.58], [14.411, 8.367, 0.253], [7.763, 10.877, 13.908], [3.267, 6.165, 2.438], [9.543, 3.147, 0.984], [11.64, 4.06, 12.749], [11.674, 11.543, 2.207], [5.226, 0.329, 8.962], [4.549, 10.229, 5.412], [0.954, 1.612, 14.599], [6.365, 3.914, 1.797], [11.82, 5.895, 1.351], [1.347, 10.45, 3.359], [8.103, 12.558, 9.766], [11.699, 3.254, 6.055], [4.185, 4.985, 14.119], [7.112, 9.665, 12.004], [2.838, 13.556, 13.44], [8.505, 9.198, 2.691], [6.275, 11.606, 2.357], [11.164, 13.478, 5.517], [4.521, 2.396, 5.856], [14.095, 9.41, 7.936], [14.657, 11.622, 7.54], [13.108, 12.924, 8.804], [1.995, 10.69, 12.195], [9.629, 3.289, 7.176], [13.683, 6.057, 2.802], [2.806, 2.951, 9.873], [8.673, 6.028, 14.106], [2.271, 7.632, 5.45], [6.875, 1.68, 10.064], [3.614, 3.017, 3.764], [10.332, 1.364, 10.447], [13.212, 6.668, 9.29], [11.04, 9.704, 10.084], [6.928, 14.051, 12.92], [12.645, 8.786, 6.087], [7.158, 0.599, 1.772], [14.166, 12.837, 13.955], [10.005, 6.477, 5.002]], "Te": [[1.094, 1.603, 7.553], [6.104, 1.732, 12.491], [5.01, 13.772, 1.993], [2.964, 5.657, 6.893], [12.946, 11.992, 4.336], [8.973, 11.046, 7.931], [5.896, 6.626, 6.833], [8.734, 8.669, 5.183], [6.406, 4.258, 8.404], [12.757, 10.164, 11.874], [9.678, 6.897, 7.955], [2.51, 12.654, 3.93], [0.463, 8.901, 11.109], [5.989, 11.345, 10.466]]}}, "structure_relaxed_by_dft": {"cubic_cell_side_angstrom": 14.684, "positions_angstrom": {"As": [[10.733, 8.754, 2.543], [2.499, 9.841, 6.42], [12.452, 1.135, 3.018], [2.248, 3.298, 12.109], [9.271, 3.547, 13.139], [12.216, 14.331, 6.994], [9.058, 0.11, 13.674], [0.148, 4.831, 9.202], [7.969, 5.172, 1.228], [1.824, 12.697, 0.524], [14.013, 3.124, 0.757], [12.013, 6.298, 7.705], [3.294, 0.644, 9.965], [1.287, 12.973, 12.058], [2.518, 6.803, 13.456], [4.477, 8.213, 2.382], [5.888, 10.799, 0.156], [11.328, 3.648, 10.202], [4.947, 4.89, 3.249], [12.514, 6.856, 14.607]], "Se": [[2.815, 9.683, 1.46], [5.342, 4.921, 11.714], [7.639, 12.322, 6.07], [13.481, 2.815, 9.543], [14.21, 14.402, 5.582], [0.89, 5.257, 12.518], [3.21, 9.091, 8.591], [14.395, 2.624, 3.117], [10.514, 13.283, 12.458], [3.491, 7.807, 11.484], [0.142, 4.843, 6.798], [11.989, 0.296, 11.829], [5.547, 8.361, 0.216], [10.542, 8.207, 0.208], [1.449, 14.241, 2.33], [12.249, 1.442, 0.624], [9.23, 13.856, 1.202], [2.474, 14.183, 7.965], [5.61, 0.753, 5.322], [5.365, 12.219, 6.554], [5.521, 8.727, 8.383], [10.316, 7.864, 11.288], [0.439, 1.778, 12.501], [7.791, 6.007, 9.946], [10.743, 2.726, 3.774], [7.843, 1.215, 4.904], [8.869, 0.993, 7.082], [3.688, 5.804, 10.281], [14.036, 8.195, 2.979], [14.371, 8.179, 0.639], [8.018, 10.686, 13.68], [3.259, 6.138, 2.04], [9.703, 3.512, 0.853], [11.534, 4.137, 12.587], [11.412, 11.062, 2.112], [5.325, 0.757, 8.7], [4.614, 10.289, 5.328], [1.209, 1.755, 0.054], [6.111, 3.617, 1.575], [12.122, 5.482, 1.956], [1.477, 10.479, 3.24], [7.801, 12.665, 9.889], [11.778, 2.985, 5.909], [4.342, 5.289, 13.908], [7.066, 9.55, 11.848], [3.123, 13.766, 13.422], [8.328, 8.702, 2.876], [6.627, 11.45, 2.373], [10.92, 13.14, 5.326], [4.434, 2.727, 5.93], [14.102, 9.222, 8.155], [14.495, 11.422, 7.503], [12.928, 12.771, 8.699], [2.227, 10.756, 12.359], [9.811, 3.136, 7.179], [14.053, 5.864, 3.254], [2.446, 2.887, 9.633], [7.963, 5.606, 13.539], [2.237, 7.709, 5.195], [6.975, 1.774, 10.128], [3.394, 3.184, 3.863], [10.533, 1.347, 10.24], [13.156, 6.485, 9.829], [11.183, 9.959, 10.52], [6.878, 13.967, 13.009], [12.411, 8.408, 6.606], [7.477, 0.596, 1.785], [14.446, 13.018, 13.966], [9.44, 6.647, 5.93]], "Te": [[1.052, 1.32, 6.776], [5.971, 1.616, 12.447], [5.374, 13.643, 2.219], [2.677, 5.817, 6.816], [12.597, 11.429, 4.313], [8.927, 11.313, 8.11], [5.641, 6.778, 6.659], [8.579, 8.994, 5.391], [6.591, 4.629, 8.229], [12.809, 10.692, 12.316], [9.742, 7.378, 8.686], [2.763, 12.625, 3.892], [0.377, 9.142, 11.56], [5.745, 11.312, 10.562]]}}, "run_times": ["melt and quench on a learned NEP in LAMMPS, and an anneal on PET-MAD-S 1.6, 6 runs (97 to 103 atoms): 1,052 to 1,222 s each on 4 vCPUs (AMD EPYC).", "r²SCAN+rVV10 relaxation in VASP, 6 runs (97 to 103 atoms): 688 to 1,768 s each on 16 vCPUs (AMD EPYC, Intel Xeon).", "r²SCAN response to a field in VASP, with no result, 2 runs: 139 to 153 s each on 16 vCPUs (AMD EPYC).", "r²SCAN+rVV10 elastic constants in VASP, 6 runs (97 to 103 atoms): 1,088 to 1,938 s each on 16 vCPUs (AMD EPYC, Intel Xeon).", "HSE06 levels in VASP, 4 runs (97 to 103 atoms): 163 to 314 s each on 16 vCPUs (AMD EPYC, Intel Xeon).", "r²SCAN optical spectrum in VASP, 4 runs (97 to 103 atoms): 622 to 1,001 s each on 16 vCPUs (AMD EPYC).", "r²SCAN response to a field in VASP, 2 runs (103 atoms): 2,570 to 3,938 s each on 16 vCPUs (AMD EPYC).", "r²SCAN+rVV10 force constants in VASP, 2 runs (103 atoms): 659 to 1,061 s each on 16 vCPUs (AMD EPYC, Intel Xeon)."]}